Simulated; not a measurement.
{"formula": "PrP2", "space_group": "P2_1/c", "property": "optical response and colour of a metal", "method": {"name": "r²SCAN", "program": "our DFT code", "known_error": "In our tests on 21 metals, its reflectance near 633 nm missed the measured one by 4 percentage points in the median, but by 19 to 28 in copper, TiN and AuAl₂, and in an earlier test by 38 in VN."}, "notes": ["The spectrum is that of independent particles, without local fields or spin–orbit coupling. The free electrons' damping isn't calculated, but taken as 0.1 eV. The transitions between bands are smeared by 0.1 eV, and their lifetimes, which would smooth peaks and dips, are left out.", "A reflectance is a flat surface's at normal incidence, and the colour is that of its mirror reflection in daylight. They and ε are means over polarisations. The film is free-standing and has that mean ε, and the sunlight is AM1.5G. The sphere is far smaller than the wavelength, and a value for a range is a mean over photon energy.", "The 4f electrons of Pr are held in the core, so every transition from or to them is missing.", "The remaining notes are on the crystal's structure and ground state.", "Pr is calculated as trivalent, with its 4f electrons held in the core, so their moment and levels are left out. Its PAW file is pslibrary's, regenerated with an added f projector that was set by agreement with VASP."], "caution": "Some of these results are doubtful; see the notes after them.", "structure": {"cell": {"a": 4.074, "b": 6.634, "c": 10.229, "beta": 105.35}, "sites": [["Pr", "4e", 0.0798, 0.1846, 0.3577], ["P", "4e", 0.3073, 0.6205, 0.4544], ["P", "4e", 0.4662, 0.1629, 0.6615]], "relaxed_in": "r²SCAN", "starting_structure": "a calculated one from the Materials Project"}, "values": {"unscreened_plasma_energy_of_free_electrons_eV": null, "polarisation_of_plasmon_and_onset": "none, as they are those of the mean ε", "lowest_plasmon_eV": null, "interband_onset_eV": 1.03, "reflectance_percent": {"450 nm": 41, "550 nm": 40, "633 nm": 42, "650 nm": 42}, "permittivity_at_633_nm": {"ε1": 15, "ε2": 12}, "interband_ε2": {"0.5 eV": 0.0, "0.75 eV": 0.02, "1 eV": 0.72, "1.25 eV": 4.7, "1.5 eV": 8.9, "2 eV": 12, "3 eV": 13, "5 eV": 12}, "colour_CIELAB": {"L*": 70, "a*": 2, "b*": -1, "C*": 3}, "sunlight_absorbed_by_an_opaque_piece_percent": 59, "daylight_through_a_10_nm_film_percent": 33, "width_of_hyperbolic_range_eV": 0.0, "absorption_of_a_small_sphere_in_water_um2_per_um3": {"400 to 700 nm": 7.4, "700 to 1350 nm": 1.5}, "mean_interband_ε2_from_800_to_2500_nm": 2.8}, "ground_state": {"method": "r²SCAN", "program": "our DFT code", "energy_above_hull_meV_per_atom": 17, "magnetic_order_without_4f_moments": "none"}, "notes_on_the_results": {"notes": ["In this method it is a semimetal, whose few free carriers depend on how the Fermi level is smeared. Their plasma energy comes out about 0.7 eV (0.8 at 48° from a, 0.7 along b and 0.4 at 32° from c), which is too rough to count as a value, and the plasmon gets none either.", "Up to 8 eV, the mean ε₂ of the transitions between bands has local peaks of 12 at 2.0 eV and 16 at 3.9 eV. It first reaches 1 at 1.03 eV.", "At 633 nm, depending on the polarisation, the reflectance runs from 40 to 44%, a contrast of 4 points.", "The absorption of a small sphere of it in water has no strong, clear peak between 0.5 and 5 eV, but rises to 39 μm² per μm³ by 5 eV. The sphere's plasmon needs ε₁ near −3.5 and a small ε₂.", "From 4.56 eV to 5.58 eV, ε₁ is negative for one polarisation and positive for another. But to count as hyperbolic it has to be larger in size than ε₂ in both, and no such range is 0.05 eV wide. Within that stretch it comes nearest at 5.20 eV, where ε is −1.8 + 12i at 37° from a and 2.1 + 12i at 52° from c.", "The remaining notes are on the crystal's structure and ground state.", "Learned potentials relaxed some other structures of this formula and put them higher, and DFT didn't calculate them, so one may still be lower.", "The ground state's bands, in r²SCAN, touch or overlap only slightly, and that functional can close a real gap."]}, "run_times": {"this_property": ["Our DFT code, r²SCAN single point with independent-particle optics (12 atoms, 240 k-points, 96 empty bands): 6.2 min on 16 vCPUs (AMD EPYC)."]}}